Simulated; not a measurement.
{"material": "amorphous Si₉₂O₈ at 2.261 g/cm³", "nominal_atomic_percent": {"O": 8.0, "Si": 92.0}, "how_its_cells_were_made": "Learned potentials (NEPs) cooled 6 melts of about 100 atoms (starting temperature 2400 to 2700 K) at 4.3 to 300 K/ps, at the stated density. Of several coolings of each, the amorphous one of lowest energy was annealed by the learned potential PET-MAD. The amorphous ones were 5 from NEP89 and 1 from the NEP fitted to PBEsol. VASP, in r²SCAN+rVV10 without spin, then relaxed each glass's atoms at 0 K. Springs hindered gas molecules from forming while it was hot. The density is an input. So fast a quench leaves far more dangling bonds than a real film has, and the composition may really crystallise or unmix.", "cell": "Number 5 of 6. One cell's values scatter about the glass's.", "atoms_in_the_cell": {"O": 8, "Si": 92}, "structure": {"method": "A learned potential's quench, last relaxed in r²SCAN+rVV10 by our DFT code.", "cubic_cell_side_angstrom": 12.582, "positions_angstrom": {"O": [[5.8, 1.05, 8.65], [6.96, 3.3, 9.34], [8.66, 8.64, 5.54], [6.3, 2.9, 6.85], [3.75, 11.96, 8.25], [4.57, 1.1, 6.44], [4.47, 3.42, 8.66], [6.01, 11.53, 6.93]], "Si": [[5.07, 10.66, 11.03], [0.33, 8.65, 9.61], [2.79, 5.94, 3.9], [5.24, 12.4, 0.03], [5.34, 7.32, 7.47], [0.2, 3.43, 6.54], [10.37, 7.94, 12.41], [2.16, 2.31, 10.52], [3.77, 1.61, 5.08], [0.67, 0.19, 0.23], [12.22, 9.39, 0.28], [0.43, 11.47, 3.55], [11.12, 1.84, 9.57], [10.08, 8.18, 6.31], [4.5, 8.83, 5.71], [9.07, 0.92, 10.34], [9.2, 5.54, 2.93], [9.97, 1.98, 1.31], [10.32, 5.87, 11.22], [3.84, 3.71, 3.84], [2.43, 8.98, 8.68], [9.35, 3.32, 6.09], [6.06, 7.65, 2.18], [3.97, 11.65, 1.97], [11.72, 6.7, 5.26], [9.27, 9.68, 2.9], [0.74, 3.62, 2.19], [5.88, 10.74, 5.45], [8.66, 3.91, 1.33], [6.12, 4.05, 3.66], [7.13, 0.62, 2.84], [10.17, 7.55, 2.18], [1.46, 8.59, 11.67], [7.27, 11.83, 0.97], [3.15, 9.42, 1.99], [8.24, 8.78, 11.97], [0.76, 10.65, 5.76], [0.04, 6.37, 9.03], [5.86, 2.66, 8.36], [7.09, 6.82, 11.24], [3.6, 3.24, 12.18], [7.11, 3.87, 5.82], [10.78, 11.49, 2.7], [1.55, 6.36, 12.44], [2.82, 2.65, 1.93], [7.44, 9.55, 1.45], [9.77, 1.1, 5.54], [12.54, 5.3, 11.12], [9.29, 11.62, 6.6], [8.34, 4.78, 11.78], [2.0, 0.27, 2.16], [1.5, 6.61, 5.85], [5.7, 2.17, 12.34], [12.47, 12.51, 9.11], [11.3, 10.45, 9.08], [8.2, 10.15, 5.01], [0.79, 9.45, 2.36], [7.06, 7.87, 9.05], [12.36, 3.22, 4.26], [9.29, 0.13, 12.52], [7.53, 2.75, 10.79], [11.21, 10.2, 6.75], [12.19, 2.29, 0.63], [5.17, 7.06, 12.55], [1.7, 12.57, 10.63], [2.23, 8.89, 6.34], [10.58, 4.68, 4.6], [5.11, 12.43, 3.88], [8.95, 11.41, 9.06], [1.19, 5.91, 2.15], [12.56, 3.01, 11.04], [3.51, 6.79, 9.03], [3.6, 5.63, 11.56], [7.1, 6.19, 3.74], [0.84, 0.06, 6.97], [9.43, 0.75, 3.29], [3.8, 9.01, 12.28], [12.29, 7.46, 3.09], [4.18, 7.91, 3.53], [10.82, 3.51, 7.92], [7.29, 9.98, 10.13], [12.05, 1.26, 5.48], [8.79, 6.88, 7.73], [1.9, 5.47, 7.9], [2.03, 1.98, 6.68], [10.4, 5.65, 8.87], [5.04, 0.08, 7.58], [2.84, 3.29, 8.44], [6.73, 2.71, 1.86], [11.29, 11.53, 0.42], [7.04, 6.16, 6.21], [3.29, 11.05, 9.56]]}}, "density": {"method": "It's an input.", "g_per_cm3": 2.26}, "pressure": {"method": "The static pressure at that density, in r²SCAN+rVV10 by our DFT code.", "known_error": "It was within 1.5 GPa of VASP's in 19 films. It depends on the quench, and isn't a prediction of a deposited film's stress.", "gpa": -1.3}, "thermal_conductivity": {"method": "Calculated by the harmonic theory of Allen and Feldman, in r²SCAN+rVV10 without spin, by our plane-wave PAW DFT code. That relaxed the cell's atoms again at its volume, to 0.003 eV/Å, and found its force constants by perturbation theory, at 500 eV and the k-point (¼, ¼, ¼). They were interpolated to 4×4×4 wavevectors, with the long-ranged forces of the Born charges. A mode's diffusivity sums its couplings to the others by the heat flux, and we gave that sum's delta function a Gaussian's standard deviation of 1.1 meV, which is four spacings of the lower half of the modes. The modes have Bose–Einstein statistics, and the structure is frozen at every temperature. Anharmonicity, the long free paths of sound waves, any electrons' heat and a film's interfaces are left out.", "known_error": "It failed its check, and can read far too low. For 17 films of silicon nitride, silicon and carbon at room temperature, it gave a median 0.7 of the measured value, and 0.4 to 1.0 for eight in ten. It told them apart no better than one constant does. Hydrogenated silicon came out at a third of the measured value, and a bulk diamond-like carbon at under a tenth. Three carbon films read 0.8 to 1.5 at room temperature, and 0.4 to 0.9 at 100 K.", "cautions": ["Some of these results are doubtful; see the notes after them."], "at_300_k_w_per_m_k": 0.793, "along_x_y_and_z_at_300_k_w_per_m_k": [0.814, 0.822, 0.743], "by_temperature_w_per_m_k": {"100 K": 0.477, "150 K": 0.629, "200 K": 0.713, "250 K": 0.763, "300 K": 0.793, "400 K": 0.827, "500 K": 0.843, "600 K": 0.853}, "notes_on_the_results": {"cautions": ["In this cell, halving or doubling the Gaussian changes the value at 300 K by 11%.", "In this cell, halving or doubling the Gaussian changes the value at 100 K by 16%."]}}, "dielectric_response": {"method": "Perturbation theory in r²SCAN+rVV10 by our DFT code, on a shifted 2×2×2 mesh, with the ions' part from the harmonic modes at Γ. One soft mode can dominate that part in a cell.", "known_error": "These weren't checked against measurements, and defect levels in a quenched cell's gap can inflate them. In 16 cells the electronic constant was a median 7% above that of a method in VASP, and the static one 11%.", "electronic_dielectric_constant": 14.4, "static_dielectric_constant": 15.4, "mean_born_charges_e": {"O": -2.59, "Si": 0.23}}, "run_times": ["r²SCAN+rVV10 relaxation, perturbation theory with a field and Allen–Feldman sums in our DFT code (100 atoms): 1,526 s on 16 vCPUs (AMD EPYC)."]}